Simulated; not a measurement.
{"film": "Ru", "face": "Ru(0001)", "precursor": "Ru(dmpd)2", "co_reactants": ["CH3CH2OH"], "abbreviations": {"dmpd": "2,4-dimethylpentadienyl, C7H11", "Hdmpd": "2,4-dimethyl-1,3-pentadiene, C7H12"}, "about": "A calculated cycle of thermal atomic layer deposition (ALD), in growth on one face of the film itself, so it says nothing of nucleation on another material. Its values are calculated, and use a measurement only where they say so. The precursor and the process may never have been tried, and volatility wasn't calculated. * marks an adsorbed species, (g) a gas and (s) a solid. Formulas show which atoms are joined, and no multiple bonds.", "caveat": "In rev-vdW-DF2's tests of this slab with Cl, CO and an adatom, a finer k-mesh than the energies' moved an energy of adsorption by up to 0.01 eV (0.5%), a wider cell (where the site was the same) by 0.01 eV (0.6%), and more held layers by 0.07 eV (3.3%), where the percentages are of those energies' mean size.", "series": ["Thermal ALD on Ru(0001) with CH3CH2OH, in which the metal's precursor changes", "Thermal ALD on Ru(0001) from Ru(dmpd)2, in which the co-reactant changes", "Thermal ALD from Ru(dmpd)2 and CH3CH2OH, in which the film or its face changes"], "conditions": "Ru(dmpd)2 at 10 Pa for 2 s, then CH3CH2OH at 100 Pa for 10 s, each followed by 5 s in vacuum.", "method": {"slab": "The slab was cut from the crystal at rev-vdW-DF2's lattice (a = 2.711, c = 4.276 Å), and is 6.4 Å thick, with its lowest 50% of atoms held.", "dft": "Plane-wave PAW DFT in our DFT code. Each adsorbed fragment and each step was calculated alone on a slab about 11 to 14 Å wide. Learned potentials proposed poses and paths, and rev-vdW-DF2 gave the structures and the adsorbates' harmonic vibrations. r²SCAN+rVV10, optB88-vdW and RPBE are single points on those. optB88-vdW is close kin to rev-vdW-DF2, so their agreement shows little. RPBE has no dispersion, and can leave a molecule unbound on those structures, which acts as a false barrier to its landing, so its kinetics means little for bulky precursors.", "network": "The steps were listed by rule: the loss of each ligand, the scissions of small fragments, chosen transfers of H and of ligands, and the ways to volatile products. A step outside that list may be faster. A metal complex or silane that any of our cycles doses is taken only in the pose in which it lands, even where a step makes it on the face. Some have a form that is lower by 0.2 to about 2 eV, so such a step can be far too slow. A larger ligand breaks down only by the one or two routes that a rough search with the learned potential PET-MAD found easiest, and takes H in one order. That choice matters: for one Ru precursor, adding other cycles' carbon fragments cut the growth 7 to 600 times, and the precursor's own deposition thousands of times.", "rates": "Harmonic transition-state theory, on the adsorbates' own modes less a saddle's lowest, with those under 50 cm⁻¹ raised to that, and ideal gases with their full entropy. There's no tunnelling, and equivalent paths count once. Diffusion and a molecule's landing in its adsorbed state are assumed to have no barrier. An atom joins or leaves a solid, with no barrier, as a bare adatom. On a flat face a lone one usually lies well above the solid, so the last ligand may leave more easily at a real step or island. A metal atom can also do so with one of the face's O, as at a kink, and in a further run with one halogen. Either can give etching, which may or may not be real. Where DFT's layers of a compound film's own elements, or of Al or Zn, gather into islands, atoms also pass straight between those and the solids, which can speed etching as well as growth, though a step's values are a lone adatom's. Other atoms first have to leave theirs.", "simulation": "Our own mean-field rate equations, with 15 sites a nm² and nothing fitted to measurements, ran from the clean face for up to 100 cycles. Residues can go on building up for thousands, so even a growth that isn't marked as still changing may later fall, or stop. By-products never return, one with a metal, Si or B but no C or H leaves no faster than its vapour pressure in that functional allows (where it isn't also a reactant, and the calculated solids and 100 Pa of O2 can make it up; RPBE's is often many powers of ten above the others', and can give false etching), and the face keeps its structure. In a cycle, residues stay on top and block the face, and a solid that their chemical potentials favour is only noted. The precursor was also run by itself, on the steps that all its cycles on this face share, and once more with its metal's carbides, nitrides, oxides and phosphides free to grow and one atomic layer of the film within reach. Any carbon of its own can also become graphite, with no barrier, in a third such run, and in no other. In those three its own O, and its N except on a nitride, are crowded as its other fragments are. No other solid has a surface of its own, so the model can miss the growth of an oxide that ends a real window. The cycles ended sooner only where they repeated exactly, or were very slow to integrate. Any others are marked as still changing if their deposit varied by over 5% plus 0.005 atoms a nm² in the last 30, unless they swing. A swing's mean can depend on the time steps. Bare foreign adatoms that are under 1e-20 a site name no solid, unless the face also holds islands of them, or bare carbon chains.", "crowding": "A fragment's binding weakens as in DFT's layers of it, or of one with the same two or more atoms other than H, and steeply beyond the densest, which a small cell can make too sharp for a large ligand. Any other, and NH3, is raised by the layer's spreading pressure times its van der Waals footprint, and if it's volatile by at most its binding. Any attraction in DFT's layers is left out, unless single atoms gather into islands. A gas with a calculated vapour pressure counts as volatile above 1e-4 Pa, a sharp switch that can itself start or stop the growth. Only this cycle's own layers lend their curves, so another cycle on this face may crowd the same fragment differently. A molecule that may lie on top of the layer takes almost no room, so one that evaporates slowly can pile up past a layer. A metal complex's saddle is raised as its reactants are, and any other by the mean of its two sides. There are no hydrogen bonds between unlike species, so NH3 and H2O are hindered too much. In 5678 of our rev-vdW-DF2 calculations of a fragment or a saddle in a layer of another, made after this rule was chosen, the mean rise was 0.52 eV, and 0.80 eV by this rule, whose mean error was 0.50 eV (77% of the rises' mean size). 40% of those layers were of O, CO, Cl or F, and 75% on pure metals. A full layer can jam, since a step's products need their whole size in it, which can give a false lack of growth. Growth can be very sensitive to those sizes: making one residue 7% smaller cut one cycle's a hundredfold, and giving fragments that differ only in H their own sizes, in place of one, moved some onsets by over 200 K, in several functionals alike. The model also assumes that H crowds only H, that bare metal atoms crowd only each other, that a co-reactant's own O, N, halogen, Si, B, Al or Zn species crowd only each other (but for O beside a halide or oxide precursor), and that all the rest crowd each other. In DFT's layers those groups do crowd each other. The assumption stands in for a real layer's defects and for reactions on top of it, so the groups' amounts can add up to more than a real face holds. One further run has a single group. Where a layer was calculated in two cells, and its lone fragment binds more strongly in the wider one than in the narrower, that gain is left out, as is any smaller repulsion."}, "checks_against_measurements": ["This model missed our pass mark against published processes (70% of each outcome right, and temperatures within 50 K, better than guessing their median and 75% in order). So did an earlier version, whose cases guided its changes. It ran at its own doses, on flat faces, and is fitted to no case, but wasn't built blind to any. Growth counted, self-limited or not, at any temperature that the paper tried, unless one foreign solid stayed favoured. The figures are rev-vdW-DF2's. Its new cases are too few for a pass. Of 6 processes that grew the metal, it grew it in 3, but all of those are just old cases with one more dose. In 6 that grew an oxide or a nitride, it grew no metal, but nothing else either. For 7 precursors, its temperatures of decomposition were a mean 219 K from the published ones (42% of the absolute temperature; +162 K with its sign), or 120 K (23%; +40 K) if their carbon can become graphite, against 85 K for guessing their median. Many of the published ones are only upper bounds, and one is disputed. On the old cases, which are no test of the changes, it grew the metal in 19 of the 24 that did (RPBE in 4, and rev-vdW-DF2 in 2 if every adsorbate crowds every other), and wrongly in 3 of the 11 that didn't. It was off by 78 K (16%; +58 K) in 18 lowest reported temperatures of growth, against 47 K for guessing, and by 267 K (50%; +255 K) in 8 of decomposition, or 126 K (24%; +37 K) with graphite, against 86 K. Temperatures outside 50 to 650 °C count as those ends, and without graphite 9 of the 15 precursors didn't decompose below 650 °C. Most of the processes that grew the metal burn the ligands of Ru, Rh or Ir, and none confirms the model's growth from a chloride, or of a silicide or an aluminide.", "Against the tabulated enthalpies of 26 whole reactions of 12 precursors (halides, carbonyls and RuO₄), for each molecule of precursor, the mean absolute error was 1.57 eV (47% of the mean size) in rev-vdW-DF2, 1.59 (47%) in r²SCAN+rVV10, 1.94 (57%) in optB88-vdW and 1.76 (52%) in RPBE. Every one was too far uphill in every method, so the methods' spread doesn't show this error. VASP repeated three of them in all but RPBE, and was a further 0.05 to 0.36 eV uphill (2% to 13% of the error). In rev-vdW-DF2, 93 differences between them of over 0.3 eV (5.1 on average) were 15% off, and 95% had the right sign. So rev-vdW-DF2 missed our pass mark (0.5 eV and 15%). For 3 that burn two precursors' ligands, the mean absolute error was 5.53 eV (8.9% of the mean size) in rev-vdW-DF2, 4.46 (7.1%) in r²SCAN+rVV10, 5.67 (9.1%) in optB88-vdW and 4.88 (7.8%) in RPBE. So rev-vdW-DF2 missed our pass mark (the same).", "Against 15 barriers of small molecules on Ru, Rh, Ir and NiAl, derived from measurements (three are those of functionals that match molecular beams, one of them RPBE), the mean absolute error was 0.41 eV (46% of the mean size) in rev-vdW-DF2, 0.50 (55%) in r²SCAN+rVV10, 0.35 (39%) in optB88-vdW and 0.16 (18%) in RPBE. On average rev-vdW-DF2 put the 7 from the gas 0.56 eV (77%) too low, the 5 splittings on the surface 0.29 eV (31%) too low and the 3 recombinations 0.28 eV (22%) too high. In rev-vdW-DF2, 29 differences between them of over 0.2 eV (0.87 on average) were 58% off, and 86% had the right sign. So rev-vdW-DF2 missed our pass mark (0.2 eV and 25%, with differences under 50% off and 85% right in sign). RPBE met it. Trends between faces are barely tested. No measured case had a halogen, a precursor or a large ligand, or was on Mo or a silicide.", "Against 9 binding energies of H, O and small molecules on Ru, Rh and Ir, derived from measurements, the mean absolute error was 0.33 eV (29% of the mean size) in rev-vdW-DF2, 0.49 (43%) in r²SCAN+rVV10, 0.33 (29%) in optB88-vdW and 0.29 (25%) in RPBE. In rev-vdW-DF2, all of them were too strong. RPBE's error is mostly that of NH₃ and two alkanes, which it binds too weakly or not at all. In rev-vdW-DF2, 7 differences between them of over 0.2 eV (0.61 on average) were 25% off, and 100% had the right sign. So rev-vdW-DF2 missed our pass mark (0.2 eV and 25%, with differences under 50% off and 85% right in sign). Trends between faces are barely tested. No measured case had a halogen, a precursor or a large ligand, or was on Mo or a compound."], "this_network": {"fragments": 72, "steps": {"with a saddle": 96, "with no saddle on their lowest proposed path": 3, "with an estimated top": 2}, "layers": 11}, "how_steps_are_given": "Each functional's list is the reaction energy and the barrier (electronic, in eV), and log10 of the rate constant per second at 200, 300 and 400 °C. All are for the bare face, and count from reactants that lie apart, so crowding changes them. A rate is the constant times each reactant's coverage, and a landing's is for one site at its dose's pressure. The bonds and the prefactor are rev-vdW-DF2's, and the prefactor goes with the electronic barrier at 300 °C. The lists of fastest steps rank only scissions, chosen transfers and desorption, and not additions or most other reverse steps, which may be faster.", "cycle": {"simulation": "rev-vdW-DF2's at 400 °C", "outcome": "no growth of Ru, with solid C favoured", "route": "A closed route for one unit of film, which doesn't run at any useful rate. It's pieced together from the commonest steps in any of that simulation's cycles, with a preference for taking up a co-reactant and for ordinary by-products.", "net": {"reaction": "Ru(dmpd)2(g) + 3 CH3CH2OH(g) → Ru(s) + 3 CH3CHO(g) + 7 C2H4(g)", "electronic energy, and free energy at 200, 300 and 400 °C with each gas at 1 bar, in eV": {"rev-vdW-DF2": [5.09, -0.54, -1.57, -2.59], "r²SCAN+rVV10": [5.77, 0.14, -0.89, -1.9], "optB88-vdW": [4.78, -0.85, -1.88, -2.9], "RPBE": [3.07, -2.57, -3.6, -4.61]}, "agreement": "The functionals agree on the sign at 300 °C, where they differ by up to 2.71 eV, or 137% of its mean size.", "by_other_methods": {"about": "Enthalpy at 298 K, partly from measurement. The gases and the solid's free atoms are in each method, in Gaussians, with rev-vdW-DF2's vibrations. The atoms condense by their elements' measured enthalpies of sublimation (CRC Handbook, 2000), and a compound forms from its elements in rev-vdW-DF2. It has no spin–orbit coupling, whose lowering of a heavy atom would put deposition further downhill. No rate or simulation uses it. Against the tabulated enthalpies of 12 reductions of gaseous halides and oxides by H₂, the mean absolute error was 0.46 eV (20% of the mean size) in ωB97M-V, 0.55 (23%) in ωB97M(2) and 0.35 (15%) in CCSD(T). So ωB97M-V missed our pass mark (0.5 eV and 15%). On the 26 reactions by which the slabs' methods were checked, the mean absolute error was 0.72 eV (21% of the mean size) in ωB97M-V, 0.85 (25%) in ωB97M(2) and 0.32 (9.4%) in CCSD(T). On the 3 that burn ligands, the mean absolute error was 1.68 eV (2.7% of the mean size) in ωB97M-V, 1.68 (2.7%) in ωB97M(2) and 0.32 (2.1%) in CCSD(T) (on the 1 that gave a value). No scored case had Rh or Ir.", "enthalpy_at_25_°C_eV": {"CCSD(T)": 4.52, "ωB97M-V": 4.12, "ωB97M(2)": 5.08}}}, "doses": [{"dose": "Ru(dmpd)2", "sum": "Ru(dmpd)2(g) + 6 CHC* → Ru(s) + 7 C2H4(g) + 6 C2*", "steps": [{"step": "Ru(dmpd)2(g) → Ru(dmpd)2*", "rev-vdW-DF2": [-1.45, 0.0, 3.7, 3.6, 3.6], "r²SCAN+rVV10": [-1.95, 0.0, 3.7, 3.6, 3.6], "optB88-vdW": [-1.42, 0.0, 3.7, 3.6, 3.6], "RPBE": [0.96, 0.96, -10.4, -8.7, -7.5]}, {"step": "Ru(dmpd)2* → Ru(CH3C(CH)CHC(CH2)CH3)(dmpd)* + H*", "rev-vdW-DF2": [-3.03, 0.23, 12.1, 12.3, 12.5], "r²SCAN+rVV10": [-3.22, 0.25, 11.9, 12.1, 12.3], "optB88-vdW": [-2.74, 0.29, 11.5, 11.8, 12.0], "RPBE": [-1.81, 0.35, 10.8, 11.2, 11.6], "bonds_at_the_saddle": "C–H 1.54 Å", "log10_prefactor": 14.3}, {"step": "Ru(CH3C(CH)CHC(CH2)CH3)(dmpd)* → Ru(dmpd)* + CH3C(CH)CHC(CH2)CH3*", "rev-vdW-DF2": [-0.43, 0.51, 8.1, 9.1, 9.9], "r²SCAN+rVV10": [-0.57, 0.46, 8.6, 9.5, 10.2], "optB88-vdW": [-0.37, 0.45, 8.7, 9.7, 10.3], "RPBE": [-0.68, 0.3, 10.3, 11.0, 11.4], "bonds_at_the_saddle": "Ru–C 2.62 Å", "log10_prefactor": 13.6}, {"step": "Ru(dmpd)* → Ru(CH3C(CH)CHC(CH2)CH3)* + H*", "rev-vdW-DF2": [-0.36, 0.4, 10.2, 10.7, 11.1], "r²SCAN+rVV10": [-0.34, 0.42, 10.0, 10.6, 11.0], "optB88-vdW": [-0.3, 0.48, 9.3, 10.0, 10.5], "RPBE": [-0.18, 0.68, 7.2, 8.3, 9.0], "bonds_at_the_saddle": "C–H 1.57 Å", "log10_prefactor": 14.2}, {"step": "Ru(CH3C(CH)CHC(CH2)CH3)* → Ru* + CH3C(CH)CHC(CH2)CH3*", "rev-vdW-DF2": [-0.43, 0.49, 7.2, 8.1, 8.7], "r²SCAN+rVV10": [-0.49, 0.53, 6.8, 7.7, 8.4], "optB88-vdW": [-0.3, 0.52, 6.9, 7.8, 8.5], "RPBE": [-0.19, 0.71, 4.9, 6.1, 7.1], "bonds_at_the_saddle": "Ru–C 3.18 Å", "log10_prefactor": 12.4}, {"step": "CH3C(CH)CHC(CH2)CH3* → CH3C(C)CHC(CH2)CH3* + H*", "times": "2", "rev-vdW-DF2": [-0.42, 0.18, 12.1, 12.3, 12.5], "r²SCAN+rVV10": [-0.47, 0.18, 12.1, 12.4, 12.5], "optB88-vdW": [-0.4, 0.21, 11.8, 12.1, 12.3], "RPBE": [-0.41, 0.2, 11.9, 12.2, 12.4], "bonds_at_the_saddle": "C–H 1.56 Å", "log10_prefactor": 13.9}, {"step": "CH3C(C)CHC(CH2)CH3* → CH3C(C)CHC(CH)CH3* + H*", "times": "2", "rev-vdW-DF2": [-0.51, 0.31, 10.9, 11.3, 11.6], "r²SCAN+rVV10": [-0.6, 0.26, 11.5, 11.8, 12.0], "optB88-vdW": [-0.42, 0.4, 10.0, 10.6, 11.0], "RPBE": [-0.48, 0.34, 10.6, 11.1, 11.4], "bonds_at_the_saddle": "C–H 1.48 Å", "log10_prefactor": 14.0}, {"step": "CH3C(C)CHC(CH)CH3* → CH3C(C)CHC(C)CH3* + H*", "times": "2", "rev-vdW-DF2": [-0.4, 0.16, 12.3, 12.5, 12.6], "r²SCAN+rVV10": [-0.44, 0.16, 12.4, 12.6, 12.7], "optB88-vdW": [-0.39, 0.19, 12.1, 12.3, 12.5], "RPBE": [-0.4, 0.17, 12.2, 12.4, 12.6], "bonds_at_the_saddle": "C–H 1.56 Å", "log10_prefactor": 13.9}, {"step": "CH3C(C)CHC(C)CH3* → CH3C(C)CH* + CH3CC*", "times": "2", "rev-vdW-DF2": [0.49, 1.47, -1.6, 1.1, 2.9], "r²SCAN+rVV10": [0.43, 1.51, -2.0, 0.7, 2.6], "optB88-vdW": [0.57, 1.55, -2.4, 0.4, 2.4], "RPBE": [0.4, 1.47, -1.5, 1.1, 2.9], "bonds_at_the_saddle": "C–C 2.09 Å", "log10_prefactor": 14.0}, {"step": "CH3C(C)CH* → CH3C(C)C* + H*", "times": "2", "rev-vdW-DF2": [0.07, 0.63, 7.6, 8.6, 9.3], "r²SCAN+rVV10": [0.05, 0.65, 7.5, 8.5, 9.2], "optB88-vdW": [0.16, 0.71, 6.8, 7.9, 8.7], "RPBE": [0.14, 0.7, 6.9, 8.0, 8.7], "bonds_at_the_saddle": "C–H 1.66 Å", "log10_prefactor": 14.2}, {"step": "CH3C(C)C* → CH3CC* + C*", "times": "2", "rev-vdW-DF2": [-0.26, 0.82, 5.0, 6.5, 7.6], "r²SCAN+rVV10": [-0.4, 0.82, 5.1, 6.6, 7.6], "optB88-vdW": [-0.23, 0.82, 5.0, 6.5, 7.6], "RPBE": [-0.21, 0.84, 4.9, 6.4, 7.5], "bonds_at_the_saddle": "C–C 2.05 Å", "log10_prefactor": 13.8}, {"step": "CH3CC* → CH3C* + C*", "times": "4", "rev-vdW-DF2": [-0.33, 0.95, 3.1, 4.8, 6.0], "r²SCAN+rVV10": [-0.43, 0.98, 2.9, 4.6, 5.9], "optB88-vdW": [-0.35, 0.95, 3.2, 4.9, 6.1], "RPBE": [-0.28, 0.96, 3.0, 4.7, 5.9], "bonds_at_the_saddle": "C–C 2.07 Å", "log10_prefactor": 13.2}, {"step": "CH3C* → CH2C* + H*", "times": "4", "rev-vdW-DF2": [-0.1, 0.47, 8.3, 8.9, 9.4], "r²SCAN+rVV10": [-0.18, 0.42, 8.8, 9.3, 9.8], "optB88-vdW": [-0.01, 0.56, 7.3, 8.1, 8.7], "RPBE": [0.08, 0.64, 6.5, 7.5, 8.2], "bonds_at_the_saddle": "C–H 1.61 Å", "log10_prefactor": 13.1}, {"step": "CHC* → C2* + H*", "times": "3", "rev-vdW-DF2": [0.48, 1.31, 0.7, 2.9, 4.5], "r²SCAN+rVV10": [0.42, 1.31, 0.7, 2.9, 4.5], "optB88-vdW": [0.52, 1.35, 0.3, 2.6, 4.2], "RPBE": [0.55, 1.37, 0.0, 2.4, 4.0], "bonds_at_the_saddle": "C–H 1.60 Å", "log10_prefactor": 14.4}, {"step": "CHC* + H* → CH2C*", "times": "3", "rev-vdW-DF2": [0.1, 0.9, 3.8, 5.4, 6.6], "r²SCAN+rVV10": [0.18, 0.94, 3.3, 5.1, 6.3], "optB88-vdW": [-0.03, 0.91, 3.7, 5.4, 6.6], "RPBE": [-0.05, 0.89, 3.9, 5.6, 6.8], "bonds_at_the_saddle": "C–H 1.48 Å", "log10_prefactor": 13.4}, {"step": "CH2C* + H* → CH2CH*", "times": "7", "rev-vdW-DF2": [0.52, 0.62, 6.5, 7.7, 8.5], "r²SCAN+rVV10": [0.57, 0.66, 6.1, 7.3, 8.2], "optB88-vdW": [0.5, 0.62, 6.5, 7.7, 8.5], "RPBE": [0.49, 0.6, 6.7, 7.8, 8.6], "bonds_at_the_saddle": "C–H 1.52 Å", "log10_prefactor": 13.1}, {"step": "CH2CH* + H* → C2H4*", "times": "7", "rev-vdW-DF2": [0.31, 6.7, 7.9, 8.7], "r²SCAN+rVV10": [0.35, 0.62, 6.4, 7.6, 8.4], "optB88-vdW": [0.27, 6.7, 7.9, 8.7], "RPBE": [0.28, 0.58, 6.8, 8.0, 8.7], "bonds_at_the_saddle": "C–H 1.57 Å", "log10_prefactor": 13.1}, {"step": "C2H4* → C2H4(g)", "times": "7", "rev-vdW-DF2": [1.45, 1.45, 1.4, 4.1, 6.0], "r²SCAN+rVV10": [1.72, 1.72, -1.5, 1.7, 3.9], "optB88-vdW": [1.28, 1.28, 3.3, 5.6, 7.3], "RPBE": [0.53, 0.53, 11.2, 12.2, 12.9], "log10_prefactor": 16.9}, {"step": "2 C* → C2*", "times": "3", "rev-vdW-DF2": [0.74, 1.89, -6.7, -3.2, -0.8], "r²SCAN+rVV10": [0.87, 2.03, -8.3, -4.5, -1.8], "optB88-vdW": [0.73, 1.89, -6.8, -3.3, -0.8], "RPBE": [0.68, 1.84, -6.2, -2.8, -0.4], "bonds_at_the_saddle": "C–C 2.03 Å", "log10_prefactor": 13.4}, {"step": "Ru* → Ru(s)", "reaction_energy_eV": {"rev-vdW-DF2": -1.34, "r²SCAN+rVV10": -1.37, "optB88-vdW": -1.26, "RPBE": -1.24}}]}, {"dose": "CH3CH2OH", "sum": "3 CH3CH2OH(g) + 6 C2* → 3 CH3CHO(g) + 6 CHC*", "steps": [{"step": "CH3CH2OH(g) → CH3CH2OH*", "times": "3", "rev-vdW-DF2": [-0.83, 0.0, 5.1, 5.0, 5.0], "r²SCAN+rVV10": [-1.02, 0.0, 5.1, 5.0, 5.0], "optB88-vdW": [-0.88, 0.0, 5.1, 5.0, 5.0], "RPBE": [-0.03, 0.0, 1.5, 1.7, 1.8]}, {"step": "CH3CH2OH* → CH3CH2O* + H*", "times": "3", "rev-vdW-DF2": [-0.75, 0.72, 7.4, 8.4, 9.0], "r²SCAN+rVV10": [-0.83, 0.77, 6.9, 7.9, 8.6], "optB88-vdW": [-0.7, 0.77, 6.9, 7.9, 8.6], "RPBE": [-0.54, 0.85, 6.0, 7.1, 8.0], "bonds_at_the_saddle": "O–H 1.43 Å", "log10_prefactor": 14.7}, {"step": "CH3CH2O* → CH3CHO* + H*", "times": "3", "rev-vdW-DF2": [0.01, 0.74, 6.4, 7.6, 8.3], "r²SCAN+rVV10": [-0.02, 0.75, 6.2, 7.4, 8.2], "optB88-vdW": [0.1, 0.82, 5.5, 6.8, 7.7], "RPBE": [0.2, 0.87, 5.0, 6.4, 7.3], "bonds_at_the_saddle": "C–H 1.56 Å", "log10_prefactor": 14.0}, {"step": "CH3CHO* → CH3CHO(g)", "times": "3", "rev-vdW-DF2": [1.22, 1.22, 5.4, 7.5, 9.0], "r²SCAN+rVV10": [1.44, 1.44, 3.1, 5.6, 7.4], "optB88-vdW": [1.21, 1.21, 5.5, 7.6, 9.1], "RPBE": [0.2, 0.2, 13.0, 13.1, 13.1], "log10_prefactor": 18.3}, {"step": "C2* + H* → CHC*", "times": "6", "rev-vdW-DF2": [-0.48, 0.82, 4.7, 6.3, 7.4], "r²SCAN+rVV10": [-0.42, 0.89, 4.1, 5.7, 6.9], "optB88-vdW": [-0.52, 0.83, 4.7, 6.3, 7.3], "RPBE": [-0.55, 0.82, 4.8, 6.3, 7.4], "bonds_at_the_saddle": "C–H 1.60 Å", "log10_prefactor": 13.5}]}]}, "competing_reactions": {"fastest_steps_of_each_reactant_and_ligand": {"Ru(dmpd)2*": [{"step": "Ru(dmpd)2* → Ru(CH3C(CH)CHC(CH2)CH3)(dmpd)* + H*", "values": "as above"}, {"step": "Ru(dmpd)2* → Ru(dmpd)* + dmpd*", "note": "Its top isn't a converged saddle, but is held where a learned potential's was.", "rev-vdW-DF2": [-3.02, 0.3, 9.8, 10.3, 10.5], "r²SCAN+rVV10": [-3.33, 0.32, 9.7, 10.1, 10.4], "optB88-vdW": [-2.71, 0.31, 9.7, 10.1, 10.4], "RPBE": [-2.06, 0.36, 9.2, 9.7, 10.1], "log10_prefactor": 12.9}, {"step": "Ru(dmpd)2* + H* → Ru(dmpd)* + Hdmpd*", "note": "Its top isn't a converged saddle, but is held where a learned potential's was.", "rev-vdW-DF2": [-2.46, 6.2, 7.2, 7.9], "r²SCAN+rVV10": [-2.69, 0.62, 5.9, 6.9, 7.7], "optB88-vdW": [-2.31, 0.61, 6.0, 7.1, 7.8], "RPBE": [-1.69, 0.66, 5.4, 6.6, 7.4], "log10_prefactor": 12.4}, {"step": "Ru(dmpd)2* → Ru(dmpd)2(g)", "rev-vdW-DF2": [1.45, 1.45, 1.4, 4.2, 6.2], "r²SCAN+rVV10": [1.95, 1.95, -3.9, -0.2, 2.4], "optB88-vdW": [1.42, 1.42, 1.8, 4.5, 6.4], "RPBE": [-0.96, 0.0, 13.0, 13.1, 13.1], "log10_prefactor": 17.0}], "CH3CH2OH*": [{"step": "CH3CH2OH* → CH3CH2OH(g)", "rev-vdW-DF2": [0.83, 0.83, 8.0, 9.4, 10.3], "r²SCAN+rVV10": [1.02, 1.02, 6.0, 7.8, 9.0], "optB88-vdW": [0.88, 0.88, 7.5, 9.0, 10.0], "RPBE": [0.03, 0.03, 13.0, 13.1, 13.1], "log10_prefactor": 16.7}, {"step": "CH3CH2OH* → CH3CH2O* + H*", "values": "as above"}, {"step": "CH3CH2OH* → CH2CH2OH* + H*", "rev-vdW-DF2": [-0.26, 7.1, 7.9, 8.5], "r²SCAN+rVV10": [-0.38, 0.56, 7.4, 8.2, 8.7], "optB88-vdW": [-0.11, 0.7, 5.9, 6.9, 7.7], "RPBE": [0.13, 0.87, 4.1, 5.5, 6.4], "bonds_at_the_saddle": "C–H 1.52 Å", "log10_prefactor": 13.1}], "dmpd*": [{"step": "dmpd* → CH3C(CH)CHC(CH2)CH3* + H*", "rev-vdW-DF2": [-0.44, 0.32, 10.8, 11.2, 11.5], "r²SCAN+rVV10": [-0.46, 0.3, 11.1, 11.5, 11.7], "optB88-vdW": [-0.41, 0.39, 10.1, 10.6, 11.0], "RPBE": [-0.43, 0.35, 10.5, 11.0, 11.3], "bonds_at_the_saddle": "C–H 1.56 Å", "log10_prefactor": 14.1}]}, "the_precursor_alone": {"about": "One dose and purge of the precursor on the clean face at 400 °C, in rev-vdW-DF2's simulation.", "gases_given_off_less_taken_up_per_nm2": {"H2(g)": 9.4, "Ru(dmpd)2(g)": -1.1, "C2H2(g)": 0.33}, "left_on_each_nm2": {"C2*": 4.6, "CH3C(C)C*": 0.98, "CHC*": 0.29, "CH*": 0.24}, "one_of_its_routes": "Ru(dmpd)2(g) → Ru(s) + 2 CH3C(C)C* + 8 H2(g) + 3 C2*", "steps": [{"step": "Ru(dmpd)2(g) → Ru(dmpd)2*", "values": "as above"}, {"step": "Ru(dmpd)2* → Ru(CH3C(CH)CHC(CH2)CH3)(dmpd)* + H*", "values": "as above"}, {"step": "Ru(CH3C(CH)CHC(CH2)CH3)(dmpd)* → Ru(dmpd)* + CH3C(CH)CHC(CH2)CH3*", "values": "as above"}, {"step": "Ru(dmpd)* → Ru(CH3C(CH)CHC(CH2)CH3)* + H*", "values": "as above"}, {"step": "Ru(CH3C(CH)CHC(CH2)CH3)* → Ru* + CH3C(CH)CHC(CH2)CH3*", "values": "as above"}, {"step": "CH3C(CH)CHC(CH2)CH3* → CH3C(C)CHC(CH2)CH3* + H*", "times": "2", "values": "as above"}, {"step": "CH3C(C)CHC(CH2)CH3* → CH3C(C)CHC(CH)CH3* + H*", "times": "2", "values": "as above"}, {"step": "CH3C(C)CHC(CH)CH3* → CH3C(C)CHC(C)CH3* + H*", "times": "2", "values": "as above"}, {"step": "CH3C(C)CHC(C)CH3* → CH3C(C)CH* + CH3CC*", "times": "2", "values": "as above"}, {"step": "CH3C(C)CH* → CH3C(C)C* + H*", "times": "2", "values": "as above"}, {"step": "CH3CC* → CH3C* + C*", "times": "2", "values": "as above"}, {"step": "CH3C* → CH2C* + H*", "times": "2", "values": "as above"}, {"step": "CH2C* → CHC* + H*", "times": "2", "rev-vdW-DF2": [-0.1, 0.81, 6.2, 7.5, 8.4], "r²SCAN+rVV10": [-0.18, 0.77, 6.6, 7.8, 8.7], "optB88-vdW": [0.03, 0.94, 4.8, 6.3, 7.4], "RPBE": [0.05, 0.93, 4.9, 6.4, 7.4], "bonds_at_the_saddle": "C–H 1.48 Å", "log10_prefactor": 14.6}, {"step": "Ru* → Ru(s)", "values": "as above"}, {"step": "CHC* → C2* + H*", "times": "3", "values": "as above"}, {"step": "C* + H* → CH*", "rev-vdW-DF2": [-0.05, 0.79, 4.9, 6.4, 7.5], "r²SCAN+rVV10": [0.04, 0.86, 4.2, 5.8, 7.0], "optB88-vdW": [-0.11, 0.79, 5.0, 6.4, 7.5], "RPBE": [-0.12, 0.78, 5.1, 6.6, 7.6], "bonds_at_the_saddle": "C–H 1.62 Å", "log10_prefactor": 13.4}, {"step": "CH* + C* → CHC*", "rev-vdW-DF2": [0.3, 1.35, -1.4, 1.1, 2.9], "r²SCAN+rVV10": [0.41, 1.48, -2.8, 0.0, 1.9], "optB88-vdW": [0.32, 1.36, -1.5, 1.1, 2.8], "RPBE": [0.26, 1.31, -0.9, 1.5, 3.2], "bonds_at_the_saddle": "C–C 2.12 Å", "log10_prefactor": 13.0}, {"step": "2 H* → H2*, with no saddle by assumption", "times": "8", "note": "Many starts of H2* fell apart as they relaxed on the learned potential PET-MAD, so the simulation lets it split and rejoin with no saddle, beside any path that has one. DFT didn't test that.", "reaction_energy_eV": {"rev-vdW-DF2": 0.71, "r²SCAN+rVV10": 0.77, "optB88-vdW": 0.67, "RPBE": 0.66}}, {"step": "H2* → H2(g)", "times": "8", "rev-vdW-DF2": [0.52, 0.52, 9.1, 9.9, 10.5], "r²SCAN+rVV10": [0.69, 0.69, 7.3, 8.5, 9.3], "optB88-vdW": [0.44, 0.44, 9.9, 10.6, 11.1], "RPBE": [0.28, 0.28, 11.6, 12.0, 12.3], "log10_prefactor": 14.5}]}, "by_thermodynamics": {"about": "Each reactant's most favourable overall reaction by itself or with the film, whatever its rate, among the calculated solids and this network's gases, by rev-vdW-DF2's free energy at 300 °C.", "Ru(dmpd)2": {"reaction": "Ru(dmpd)2(g) → Ru(s) + 17/2 C(s) + 11/2 CH4(g)", "electronic energy, and free energy at 200, 300 and 400 °C with each gas at 1 bar, in eV": {"rev-vdW-DF2": [-5.66, -8.75, -9.32, -9.88], "r²SCAN+rVV10": [-5.77, -8.85, -9.43, -9.98], "optB88-vdW": [-5.76, -8.85, -9.42, -9.97], "RPBE": [-5.35, -8.43, -9.01, -9.56]}, "agreement": "The functionals agree on the sign at 300 °C, where they differ by up to 0.42 eV, or 5% of its mean size."}, "CH3CH2OH": {"reaction": "CH3CH2OH(g) → 1/2 CO2(g) + 3/2 CH4(g)", "electronic energy, and free energy at 200, 300 and 400 °C with each gas at 1 bar, in eV": {"rev-vdW-DF2": [-0.68, -1.36, -1.48, -1.6], "r²SCAN+rVV10": [-0.68, -1.36, -1.48, -1.6], "optB88-vdW": [-0.71, -1.4, -1.52, -1.63], "RPBE": [-0.92, -1.61, -1.72, -1.84]}, "agreement": "The functionals agree on the sign at 300 °C, where they differ by up to 0.24 eV, or 15% of its mean size."}}, "decomposition_in_the_gas": {"method": "Single points in Gaussian bases in our DFT code, on PBE0-D3(BJ) structures, for the single steps that a search with the learned potential OrbMol-v2 found likeliest. Saddles have transition-state theory's rates, and bonds that break without one a ceiling, from rejoining at every collision. The rates are for 10 Pa of the vapour in 100 Pa of N2, and are forward ones alone, so less is lost where the products rejoin. Surfaces, chains and routes of several steps aren't counted, and can be far faster. Against 5 measured rates of silanes' and aluminium alkyls' eliminations at high pressure, the rates were off by a mean factor of 18.1 in ωB97M-V, 19.8 in PBE0-D3(BJ) and 86.0 in r²SCAN-D4. As free-energy barriers, in ωB97M-V, 8 differences between them of over 0.2 eV (0.68 on average) were 29% off, and 100% had the right sign. So ωB97M-V missed our pass mark (tenfold, with differences under 50% off and 85% right in sign). No transition metal's rate was checked, nor the slowing at low pressure. These rates aren't in the simulation.", "Ru(dmpd)2": {"fastest_at_400_°C": "Ru(dmpd)2 → Ru(CH3C(CH2)CHC(CH2)CH2) + Hdmpd", "log10 of a ceiling on the calculated channels' forward rate per second at 200, 300 and 400 °C": {"ωB97M-V": [-21.6, -14.0, -8.7], "PBE0-D3(BJ)": [-21.3, -13.8, -8.5], "r²SCAN-D4": [-21.9, -14.2, -8.9], "ωB97M(2)": [-26.0, -18.2, -12.5], "CCSD(T)": [-24.2, -16.2, -10.5]}}, "CH3CH2OH": {"fastest_at_400_°C": "CH3CH2OH → C2H4 + H2O", "log10 of the calculated channels' forward rate per second at 200, 300 and 400 °C": {"ωB97M-V": [-16.4, -11.2, -7.5], "PBE0-D3(BJ)": [-16.1, -10.9, -7.2], "r²SCAN-D4": [-14.7, -9.7, -6.2], "ωB97M(2)": [-16.9, -11.6, -7.8], "CCSD(T)": [-17.1, -11.8, -7.9]}}}}, "simulated_growth": {"about": "Simulated every 25 °C. Growth is the metal's atoms a nm² in the last cycle, and counts from 0.15. It's unlimited, as in chemical vapour deposition, if it's over 30 or if a dose of the precursor by itself still deposits over a quarter as much after 200 to 1,900 s of it, on the shared steps, which lack any traps or routes that this cycle's add. That deposit may then still be changing, by tenfold or more. What one reactant deposits otherwise is named at about that share, and etching is a net loss of the metal. Such rates assume an endless supply of gas. Self-limited growth needn't be saturated, since the cycle may clear the residues that stop a reactant by itself. A window is where growth is self-limited, the metal's share of the deposit is within 9 at.% of the film's, the precursor doesn't go on depositing with its residues, and no foreign solid is named. One is named only if it's favoured at the end of every dose (in unlimited growth, of the precursor's), among the elements and the incomplete set of compounds, nearly all binary, that were calculated. The face also has to hold over one atom a nm² of each of its foreign elements, even if only in whole ligands, so a solid may be favoured within a window too. Of several, the one that gains most for each of its atoms is named, though another may be more stable. All four functionals put every checked deposition from a halide, a carbonyl or RuO4 too far uphill, by about half of its enthalpy's mean size, so a lack of growth, or etching, may be false even where they agree.", "doubt": "The precursor's carbon has no sink in the model's main runs, so any that stays shuts the face, and limits the growth by assumption. A lack of deposition by the precursor alone, or a window's upper end, is therefore no sign that it's stable. In the other limit, if its carbon can also become graphite with no barrier, which may be too easy, the precursor alone first goes on depositing at 200 °C in rev-vdW-DF2. Only bare C atoms and chains become graphite, so any other fragments can jam the face, and delay that by over 100 K.", "rev-vdW-DF2": {"outcomes": {"50 to 650 °C": "no growth of Ru, with solid C favoured"}, "°C": [100, 150, 200, 250, 300, 350, 400], "Ru in a cycle": [0, 0, 0, 0, 0, 0, 0], "Ru from the precursor alone, with no sink for its carbon": [0, 0, 0, 0, 0, 0, 0], "Ru from the precursor alone, if its residues can form solids, and its carbon graphite, with no barrier": [0, 0, 1.3, 1.7, 190, 1700, 8800], "C left in broken ligands by its first dose": [18, 18, 17, 17, 17, 16, 14], "at_400_°C_where_the_cycles_give_no_growth": {"left_on_each_nm2": {"C2*": 6.1, "C*": 0.089, "CHC*": 0.052}, "most_limiting_step": "C2H2* → C2H2(g), in the dose and purge of CH3CH2OH. Its barrier on the bare face is 3.22 eV. Made ten times faster both ways, it raises the growth a few cycles later from 0.0003 to 0.0037, the most of 28 tried that pile up no residue. Over the last 20 of 200 more cycles the mean growth is 0.0043 with that haste, and 0.00031 without."}}, "r²SCAN+rVV10": {"outcomes": {"50 to 650 °C": "no growth of Ru, with solid C favoured"}, "°C": [100, 150, 200, 250, 300, 350, 400], "Ru in a cycle": [0, 0, 0, 0, 0, 0, 0], "Ru from the precursor alone, with no sink for its carbon": [0, 0, 0, 0, 0, 0, 0], "Ru from the precursor alone, if its residues can form solids, and its carbon graphite, with no barrier": [0, 0, 0, 1.4, 1.8, 120, 2100], "C left in broken ligands by its first dose": [18, 18, 17, 17, 17, 17, 16], "at_400_°C_where_the_cycles_give_no_growth": {"left_on_each_nm2": {"C2*": 6.3, "CHC*": 0.074, "C*": 0.051, "CH*": 0.051}, "most_limiting_step": "C2H2* → C2H2(g), in the dose and purge of CH3CH2OH. Its barrier on the bare face is 3.50 eV. Made ten times faster both ways, it raises the growth a few cycles later from 4.5e-06 to 6.7e-05, the most of 30 tried that pile up no residue. Over the last 20 of 200 more cycles the mean growth is 0.0017 with that haste, and 5.4e-05 without."}}, "optB88-vdW": {"outcomes": {"50 to 650 °C": "no growth of Ru, with solid C favoured"}, "°C": [100, 150, 200, 250, 300, 350, 400], "Ru in a cycle": [0, 0, 0, 0, 0, 0, 0], "Ru from the precursor alone, with no sink for its carbon": [0, 0, 0, 0, 0, 0, 0], "Ru from the precursor alone, if its residues can form solids, and its carbon graphite, with no barrier": [0, 0, 1.1, 6.4, 69, 420, 2000], "C left in broken ligands by its first dose": [18, 18, 17, 17, 17, 15, 13], "at_400_°C_where_the_cycles_give_no_growth": {"left_on_each_nm2": {"C2*": 6.0, "C*": 0.12}, "most_limiting_step": "C2H2* → C2H2(g), in the dose and purge of CH3CH2OH. Its barrier on the bare face is 3.00 eV. Made ten times faster both ways, it raises the growth a few cycles later from 0.0022 to 0.046, the most of 28 tried that pile up no residue. Over the last 20 of 200 more cycles the mean growth is 0.047 with that haste, and 0.0022 without."}}, "RPBE": {"outcomes": {"50 to 500 °C": "no growth of Ru", "525 to 650 °C": "no growth of Ru, with solid C favoured"}, "°C": [100, 150, 200, 250, 300, 350, 400], "Ru in a cycle": [0, 0, 0, 0, 0, 0, 0], "Ru from the precursor alone, with no sink for its carbon": [0, 0, 0, 0, 0, 0, 0], "Ru from the precursor alone, if its residues can form solids, and its carbon graphite, with no barrier": [0, 0, 0, 0, 0, 0, 0], "C left in broken ligands by its first dose": [0, 0, 0, 0, 0, 0, 0], "at_400_°C_where_the_cycles_give_no_growth": {"left_on_each_nm2": {"C*": 0.45, "O*": 0.16}, "most_limiting_step": "Ru(dmpd)2* → Ru(CH3C(CH)CHC(CH2)CH3)(dmpd)* + H*, in the dose and purge of Ru(dmpd)2. Its barrier on the bare face is 0.35 eV. Made ten times faster both ways, it raises the growth a few cycles later from 2e-08 to 1.6e-07, the most of 43 tried that pile up no residue. Over the last 20 of 200 more cycles the mean growth is 9.2e-08 with that haste, and 1.2e-08 without."}}, "rev-vdW-DF2, if every adsorbate crowds every other": {"50 to 650 °C": "no growth of Ru, with solid C favoured"}}, "one_simulated_cycle": {"about": "Cycle 100 of rev-vdW-DF2's simulation at 400 °C, on each nm². Only the largest amounts are given.", "doses": [{"dose": "Ru(dmpd)2", "gases_given_off_less_taken_up": {"H2(g)": 0.0097}, "left_after_its_purge": {"C2*": 6.1, "C*": 0.089}}, {"dose": "CH3CH2OH", "gases_given_off_less_taken_up": {"CH3CH2OH(g)": -0.036, "CH3CHO(g)": 0.031, "H2(g)": 0.03}, "left_after_its_purge": {"C2*": 6.1, "C*": 0.089, "CHC*": 0.052}}]}, "simulated_window_up_to_400_°C": {"rev-vdW-DF2": "none", "r²SCAN+rVV10": "none", "optB88-vdW": "none", "RPBE": "none", "agreement": "No functional has one.", "rev-vdW-DF2, if every adsorbate crowds every other": "none"}}